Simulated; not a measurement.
{"material": "monolayer ZrSe₂ on WSi₂(110)", "family": "contacts to monolayer semiconductors", "design": {"channel": "ZrSe2", "contact": "WSi2", "face": null}, "system": "monolayer ZrSe₂ on WSi₂(110)", "channel": "ZrSe₂", "contact": "WSi₂", "contact_structure": "C11b", "contact_face": "(110)", "method": "One unstrained sheet on a slab of the contact, relaxed in r²SCAN+rVV10 by our DFT code, with 0.1 eV of Gaussian smearing, from a structure that the learned potential PET-MAD had chosen and relaxed. The free sheet's HSE06 band edges, with spin–orbit shifts from r²SCAN in VASP, are placed by the electrostatic potential at the sheet's innermost atoms. The values are the cells' weighted mean.", "check_against_measurements": {"summary": "Against published spectra of 18 monolayers on clean conductors (such as those of Bruix et al.), hole barriers were 0.20 eV off (root mean square, and 0.64 at worst), and the change from one channel to another 0.13 eV off, while three monolayer transistors' electron barriers (Xing et al. and Liu et al.) were 0.16 to 0.63 eV under the calculated ones. The change from one contact to another is much less sure: in those spectra it was 0.23 eV off, no better than predicting no change (0.20), and in devices, mostly of thicker flakes that were calculated as one sheet, it was 0.34 eV off against 0.42, a gain that rests on one laboratory's series, with only 5 of 14 large calculated changes measured at half their size or more. One more measured contact gave no result, as its relaxation didn't settle. A later comparison, with one spectrum each of MoSSe, WSSe, PtTe₂, phosphorene, arsenene and PbI₂ (such as that of Sakano et al.), was worse: their hole barriers were 0.38 eV off (0.73 for phosphorene), and a change of channel 0.41 eV, against 0.73 for predicting none. Beyond those, only the dichalcogenides of Mo and W, PtSe₂, InSe and GaSe were compared. The other properties, the metallic compounds and most of the other contacts weren't.", "properties": {"electron barrier": {"bar": "missed, with an error of 0.23 eV in a change of contact in spectra, against 0.20 for predicting no change, though it met the bar in devices and, over all the spectra, for a change of channel", "least_change_taken_as_resolved": "0.45 eV"}, "hole barrier": {"bar": "missed, with an error of 0.23 eV in a change of contact in spectra, against 0.20 for predicting no change, though it met the bar in devices and, over all the spectra, for a change of channel", "least_change_taken_as_resolved": "0.45 eV"}}, "failed": {"a barrier's change between two contacts, against spectra": "an error in a change of 0.23 eV, against a bar of 0.40 and 0.20 for predicting no change, though it beat that against devices"}}, "limits": "This is an ideal, clean and static contact to an undoped sheet, unlike a metal that is evaporated straight onto one. The free sheet's edges are moved rigidly, which leaves out the contact's screening of the gap and the mixing of their states. Barriers read from transistors can be far lower. Only pure Fe, Co and Ni have spin, and no charge density wave is looked for, though a contact's free top layer can relax into one. The sheet can shift one thin slab's work function by up to about 0.3 eV.", "caution": "Some of these results are doubtful; see the notes after them.", "definitions": "The electron barrier is the sheet's conduction edge less the Fermi level, and the hole barrier the Fermi level less its valence edge. The spacing is between the two facing planes of atoms. The work of separation parts the two without letting either relax.", "free_sheet": {"structure": "1T", "lattice_A": [3.792, 3.792], "ionisation_energy_eV": 6.015, "electron_affinity_eV": 4.972}, "values": {"electron_barrier_eV": 0.307, "hole_barrier_eV": 0.735, "work_function_of_slab_underside_eV": 4.294, "vacuum_level_change_on_adding_sheet_eV": 0.757, "rigid_work_of_separation_J_per_m2": 0.942, "spacing_between_outer_planes_A": 2.665}, "cells": [{"contact_thickness": "4 planes", "contact_strains": [-0.0271, -0.0341], "area_A2": 49.82, "weight": 0.5, "values": {"electron_barrier_eV": 0.319, "hole_barrier_eV": 0.723, "work_function_of_slab_underside_eV": 4.309, "vacuum_level_change_on_adding_sheet_eV": 0.763, "rigid_work_of_separation_J_per_m2": 0.913, "spacing_between_outer_planes_A": 2.674}, "largest_force_eV_per_A": 0.01, "structure_from_learned_potential": {"cell_A": [[7.585, 0.0, 0.0], [-3.792, 6.568, 0.0], [0.0, 0.0, 26.774]], "symbols": ["Zr", "Se", "Se", "Zr", "Se", "Se", "Zr", "Se", "Se", "Zr", "Se", "Se", "W", "W", "W", "Si", "Si", "Si", "Si", "Si", "Si", "W", "W", "W", "Si", "Si", "Si", "Si", "Si", "Si", "W", "W", "W", "Si", "Si", "Si", "Si", "Si", "Si", "W", "W", "W", "Si", "Si", "Si", "Si", "Si", "Si"], "positions_A": [[2.536, 4.4, 18.174], [2.589, 6.572, 19.752], [4.309, 5.662, 16.504], [0.66, 7.626, 18.214], [0.609, 9.838, 19.741], [2.545, 8.77, 16.703], [6.27, 4.413, 18.205], [6.336, 6.585, 19.774], [8.155, 5.313, 16.507], [4.472, 7.725, 18.227], [4.42, 9.927, 19.744], [6.531, 8.803, 16.506], [0.023, -0.038, 13.9], [3.752, 2.187, 13.898], [0.024, 4.413, 13.898], [-2.5, 4.329, 13.974], [1.306, 6.598, 13.97], [1.22, 2.174, 13.962], [6.31, 2.207, 14.056], [2.525, 4.389, 13.909], [2.526, 0.011, 13.914], [1.896, 5.474, 11.636], [1.896, 1.095, 11.636], [-1.896, 3.284, 11.636], [3.166, 3.275, 11.674], [-0.627, 5.464, 11.674], [-0.627, 1.085, 11.674], [4.419, 1.104, 11.674], [0.627, 3.294, 11.674], [-3.166, 5.483, 11.674], [0.0, 4.379, 9.418], [0.0, 0.0, 9.418], [3.792, 2.19, 9.418], [1.27, 2.18, 9.35], [5.062, 4.37, 9.35], [1.27, 6.559, 9.35], [2.523, 0.009, 9.35], [6.315, 2.199, 9.35], [2.523, 4.388, 9.35], [-1.896, 3.284, 7.184], [1.896, 5.474, 7.184], [1.896, 1.095, 7.184], [6.958, 1.085, 7.0], [3.166, 3.275, 7.0], [-0.627, 5.464, 7.0], [4.419, 5.483, 7.0], [4.419, 1.104, 7.0], [0.627, 3.294, 7.0]]}, "structure_after_dft": {"cell_A": [[7.585, 0.0, 0.0], [-3.792, 6.568, 0.0], [0.0, 0.0, 26.774]], "symbols": ["Zr", "Se", "Se", "Zr", "Se", "Se", "Zr", "Se", "Se", "Zr", "Se", "Se", "W", "W", "W", "Si", "Si", "Si", "Si", "Si", "Si", "W", "W", "W", "Si", "Si", "Si", "Si", "Si", "Si", "W", "W", "W", "Si", "Si", "Si", "Si", "Si", "Si", "W", "W", "W", "Si", "Si", "Si", "Si", "Si", "Si"], "positions_A": [[2.538, 4.357, 18.232], [2.563, 6.535, 19.776], [4.347, 5.555, 16.566], [0.648, 7.571, 18.223], [0.619, 9.792, 19.776], [2.553, 8.716, 16.744], [6.271, 4.362, 18.254], [6.339, 6.538, 19.812], [8.15, 5.31, 16.563], [4.494, 7.661, 18.25], [4.425, 9.85, 19.779], [6.47, 8.765, 16.565], [0.022, -0.04, 13.882], [3.752, 2.189, 13.88], [0.026, 4.412, 13.879], [-2.494, 4.324, 13.96], [1.307, 6.602, 13.926], [1.213, 2.169, 13.92], [6.306, 2.215, 14.205], [2.526, 4.384, 13.875], [2.525, 0.007, 13.886], [1.896, 5.474, 11.628], [1.896, 1.095, 11.628], [-1.896, 3.284, 11.628], [3.166, 3.275, 11.661], [-0.627, 5.464, 11.661], [-0.627, 1.085, 11.661], [4.419, 1.104, 11.661], [0.627, 3.294, 11.661], [-3.166, 5.483, 11.661], [0.0, 4.379, 9.376], [0.0, 0.0, 9.376], [3.792, 2.19, 9.376], [1.27, 2.18, 9.337], [5.062, 4.37, 9.337], [1.27, 6.559, 9.337], [2.523, 0.009, 9.337], [6.315, 2.199, 9.337], [2.523, 4.388, 9.337], [-1.896, 3.284, 7.172], [1.896, 5.474, 7.172], [1.896, 1.095, 7.172], [6.958, 1.085, 7.018], [3.166, 3.275, 7.018], [-0.627, 5.464, 7.018], [4.419, 5.483, 7.018], [4.419, 1.104, 7.018], [0.627, 3.294, 7.018]]}}, {"contact_thickness": "5 planes", "contact_strains": [-0.0271, -0.0341], "area_A2": 49.82, "weight": 0.5, "values": {"electron_barrier_eV": 0.296, "hole_barrier_eV": 0.747, "work_function_of_slab_underside_eV": 4.279, "vacuum_level_change_on_adding_sheet_eV": 0.751, "rigid_work_of_separation_J_per_m2": 0.97, "spacing_between_outer_planes_A": 2.656}, "largest_force_eV_per_A": 0.031, "structure_from_learned_potential": {"cell_A": [[7.585, 0.0, 0.0], [-3.792, 6.568, 0.0], [0.0, 0.0, 29.073]], "symbols": ["Zr", "Se", "Se", "Zr", "Se", "Se", "Zr", "Se", "Se", "Zr", "Se", "Se", "W", "W", "W", "Si", "Si", "Si", "Si", "Si", "Si", "W", "W", "W", "Si", "Si", "Si", "Si", "Si", "Si", "W", "W", "W", "Si", "Si", "Si", "Si", "Si", "Si", "W", "W", "W", "Si", "Si", "Si", "Si", "Si", "Si", "W", "W", "W", "Si", "Si", "Si", "Si", "Si", "Si"], "positions_A": [[6.271, 0.034, 20.5], [6.339, 2.202, 22.073], [8.158, 0.936, 18.804], [4.476, 3.344, 20.528], [4.422, 5.548, 22.04], [6.535, 4.422, 18.802], [10.124, 0.019, 20.471], [10.177, 2.191, 22.05], [11.898, 1.282, 18.8], [8.247, 3.246, 20.514], [8.197, 5.459, 22.038], [10.134, 4.387, 19.0], [0.023, 0.033, 16.18], [3.814, 2.153, 16.182], [-0.04, 4.377, 16.181], [-2.571, 4.363, 16.261], [1.293, 6.517, 16.27], [1.306, 2.218, 16.269], [6.317, 2.203, 16.21], [2.516, 4.398, 16.358], [2.524, 0.012, 16.205], [1.896, 5.474, 13.917], [1.896, 1.095, 13.917], [-1.896, 3.284, 13.917], [3.166, 3.275, 13.97], [-0.627, 5.464, 13.97], [-0.627, 1.085, 13.97], [4.419, 1.104, 13.97], [0.627, 3.294, 13.97], [-3.166, 5.483, 13.97], [0.0, 4.379, 11.675], [0.0, 0.0, 11.675], [3.792, 2.19, 11.675], [1.27, 2.18, 11.659], [5.062, 4.37, 11.659], [1.27, 6.559, 11.659], [2.523, 0.009, 11.659], [6.315, 2.199, 11.659], [2.523, 4.388, 11.659], [-1.896, 3.284, 9.428], [1.896, 5.474, 9.428], [1.896, 1.095, 9.428], [6.958, 1.085, 9.358], [3.166, 3.275, 9.358], [-0.627, 5.464, 9.358], [4.419, 5.483, 9.358], [4.419, 1.104, 9.358], [0.627, 3.294, 9.358], [3.792, 2.19, 7.196], [0.0, 4.379, 7.196], [0.0, 0.0, 7.196], [1.27, 6.559, 7.0], [1.27, 2.18, 7.0], [-2.523, 4.37, 7.0], [2.523, 4.388, 7.0], [2.523, 0.009, 7.0], [6.315, 2.199, 7.0]]}, "structure_after_dft": {"cell_A": [[7.585, 0.0, 0.0], [-3.792, 6.568, 0.0], [0.0, 0.0, 29.073]], "symbols": ["Zr", "Se", "Se", "Zr", "Se", "Se", "Zr", "Se", "Se", "Zr", "Se", "Se", "W", "W", "W", "Si", "Si", "Si", "Si", "Si", "Si", "W", "W", "W", "Si", "Si", "Si", "Si", "Si", "Si", "W", "W", "W", "Si", "Si", "Si", "Si", "Si", "Si", "W", "W", "W", "Si", "Si", "Si", "Si", "Si", "Si", "W", "W", "W", "Si", "Si", "Si", "Si", "Si", "Si"], "positions_A": [[6.268, -0.005, 20.535], [6.34, 2.168, 22.097], [8.153, 0.94, 18.846], [4.49, 3.292, 20.541], [4.427, 5.482, 22.063], [6.474, 4.397, 18.85], [10.121, -0.014, 20.519], [10.145, 2.165, 22.063], [11.928, 1.192, 18.848], [8.233, 3.2, 20.51], [8.206, 5.427, 22.059], [10.138, 4.346, 19.036], [0.028, 0.035, 16.184], [3.816, 2.148, 16.19], [-0.043, 4.379, 16.187], [-2.581, 4.36, 16.227], [1.299, 6.514, 16.265], [1.307, 2.225, 16.23], [6.318, 2.195, 16.188], [2.514, 4.404, 16.507], [2.528, 0.004, 16.175], [1.896, 5.474, 13.929], [1.896, 1.095, 13.929], [-1.896, 3.284, 13.929], [3.166, 3.275, 13.965], [-0.627, 5.464, 13.965], [-0.627, 1.085, 13.965], [4.419, 1.104, 13.965], [0.627, 3.294, 13.965], [-3.166, 5.483, 13.965], [0.0, 4.379, 11.657], [0.0, 0.0, 11.657], [3.792, 2.19, 11.657], [1.27, 2.18, 11.654], [5.062, 4.37, 11.654], [1.27, 6.559, 11.654], [2.523, 0.009, 11.654], [6.315, 2.199, 11.654], [2.523, 4.388, 11.654], [-1.896, 3.284, 9.387], [1.896, 5.474, 9.387], [1.896, 1.095, 9.387], [6.958, 1.085, 9.35], [3.166, 3.275, 9.35], [-0.627, 5.464, 9.35], [4.419, 5.483, 9.35], [4.419, 1.104, 9.35], [0.627, 3.294, 9.35], [3.792, 2.19, 7.184], [0.0, 4.379, 7.184], [0.0, 0.0, 7.184], [1.27, 6.559, 7.024], [1.27, 2.18, 7.024], [-2.523, 4.37, 7.024], [2.523, 4.388, 7.024], [2.523, 0.009, 7.024], [6.315, 2.199, 7.024]]}}], "notes_on_the_results": {"known_limit": "For monolayer ZrSe₂ on WSi₂(110), the barriers depend on where in the sheet its HSE06 edges are lined up. If r²SCAN+rVV10's potential is read at the face that is away from the contact, in place of the innermost atoms, the electron barrier is about 0.25 eV lower, and the hole barrier as much higher, which is 24% of the sheet's gap. Which reading is the better is untested here, so that is an uncertainty, and not a correction. Both come from the same runs of our DFT code, and differ because the contact doesn't shift the potential evenly through the sheet."}, "run_times": ["starting structure from the learned potential PET-MAD, 2 runs (48 to 57 atoms): 27 to 29 s each on 16 vCPUs (Intel Xeon).", "r²SCAN+rVV10 relaxation in our DFT code, 2 runs (48 to 57 atoms): 120 to 239 s each on 16 vCPUs (AMD EPYC, Intel Xeon).", "r²SCAN+rVV10 single point in our DFT code, 2 runs (48 to 57 atoms): 77 to 100 s each on 16 vCPUs (AMD EPYC).", "r²SCAN+rVV10 single points on the whole and its two parts in our DFT code, 2 runs (48 to 57 atoms): 76 to 119 s each on 16 vCPUs (AMD EPYC)."]}